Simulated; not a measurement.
{"formula": "Cu3ScS3", "space_group": "R-3", "property": "effective masses", "method": {"name": "r²SCAN without spin–orbit coupling or phonons, as the bare bands' conductivity masses, averaged over each edge's carriers at 300 K", "program": "The DFT code and BoltzTraP2 26.3.1", "known_error": "In our tests against HSE06 with spin–orbit coupling, r²SCAN's mean masses were 8% off for the electrons of 12 semiconductors and 13% off for the holes of nine, which were mostly too light."}, "notes": ["A carrier's mass is the harmonic mean over directions.", "The distance to the next band is the least at one k-point, among the states within 0.1 eV of the edge.", "Spin–orbit coupling splits a degenerate valence top, and can make the holes' density-of-states mass lighter.", "Coordinates of k are in the reciprocal axes of the conventional cell.", "The remaining notes are on the crystal's structure and ground state.", "r²SCAN puts Cu's and Ag's filled d levels too high, so such a compound's gap is typically 0.6 to 1.1 eV too narrow, and can close."], "values": {"electron_mass_mₑ": 1.1, "electron_masses_by_direction_mₑ": {"in the ab plane": 1.3, "along c": 0.9}, "electron_density_of_states_mass_mₑ": 3.2, "effective_density_of_conduction_states_at_300_K_per_cm3": 1.5e+20, "conduction_bottom_at": "zone-boundary point k = (0.5, 0, 0.5)", "distance_to_the_next_conduction_band_eV": 0.09, "hole_mass_mₑ": 0.67, "hole_masses_by_direction_mₑ": {"in the ab plane": 0.53, "along c": 1.3}, "hole_density_of_states_mass_mₑ": 1.3, "effective_density_of_valence_states_at_300_K_per_cm3": 3.6e+19, "valence_top_at": "Γ", "distance_to_the_next_valence_band_eV": 0.0}, "structure": {"cell": {"a": 6.534, "c": 18.449}, "sites": [["Cu", "18f", 0.0001, 0.335, 0.1239], ["Sc", "6c", 0, 0, 0.3337], ["S", "18f", 0.0014, 0.3388, 0.9204]], "relaxed_in": "r²SCAN", "starting_structure": "a calculated one from the Materials Project"}, "ground_state": {"method": "r²SCAN", "program": "dft", "energy_above_hull_meV_per_atom": 10, "magnetic_order": "none"}, "notes_on_the_results": {"notes": ["Two bands meet at the valence top."]}, "run_times": {"this_property": ["r²SCAN single point with band energies (14 atoms, 50 k-points, bands at 43 k-points): 18 s on 4 vCPUs (AMD EPYC).", "r²SCAN single point with band energies, 5 runs (14 atoms, 50 k-points): from 15 s to 19 s (both of those: bands at 320 k-points) on 16 vCPUs (AMD EPYC), summing to 86 s.", "BoltzTraP2, band interpolation and Boltzmann transport (14 atoms, 6 bands, 805 irreducible k-points): 34 s on 4 vCPUs (AMD EPYC).", "Together these used 26 vCPU-minutes."]}}